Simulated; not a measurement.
{"material": "amorphous SiO₂/largely crystalline HfO₂ with an oxide layer of 75% La and 25% Dy", "family": "dipole layers between amorphous silica and largely crystalline hafnia", "design": {"dopant": "La", "codopant": "Dy", "share": 25}, "added_cations_1e14_per_cm2": {"Dy": 1.81, "La": 5.44}, "method": "Learned potentials made this structure. NEP89 quenched the two films, and PET-MAD relaxed them, and then, with every mass set to 25 u, melted the middle of the stack at 5000 K, held it at 3200 K for 4.5 ps, cooled it to 1400 K in 9 ps and then to 100 K, and relaxed it. r²SCAN in our DFT code at 500 eV (PAW, Γ point, dipole correction) then relaxed it for up to 12 steps, towards 0.12 eV/Å. Atoms tagged 0 stayed where the potentials put them, and those tagged 2 moved as one body. The undoped stacks' and crystalline oxides' values were calculated beforehand in our DFT code, with the same PAW files. A threshold shift is the vacuum step of a blank, which is the same stack with a layer of HfO₂, less this stack's. The learned potential is poor for open 4f shells, so it melted Y in place of Dy, and only the DFT relaxation tells the two apart. There Dy is trivalent, with its 4f electrons held in the core, so their levels are left out of the gap.", "check_against_measurements": "This method missed its check: for six elements, differences between mean shifts were 0.32 V off, where 0.25 was allowed and predicting no change gives 0.44. That supports a large change's direction, and not its size. The other quantities are unchecked. Measured with Dy alone, in other stacks: about −0.25 V from a 1 nm cap, of which an unknown share reached the interface (Van Elshocht et al., Journal of Vacuum Science and Technology B 27, 209, 2009).", "limits": "There is no silicon channel, gate metal or fixed charge, and the layer was put at the interface by hand. The potentials have no explicit long-range electrostatics. PET-MAD's energies favour large dipoles more than r²SCAN's do, so it probably exaggerates differences between layers. The slab's free faces can set its gap. The melt's height is fixed by an assumed volume for each oxide, which the added thickness mostly repeats.", "note": "This is one small glass. Its step scatters from glass to glass by 0.6 to 1.2 V, depending on the layer, so only the mean of many is a prediction. A state's shares are as our DFT code divides it among the atoms, and another division would give other shares.", "caution": "Some of these results are doubtful; see the notes after them.", "zero_of_the_shifts": "The blank only adds HfO₂ to HfO₂, which should shift nothing, yet its vacuum step lies 0.26 ± 0.05 V from that of the stack with no layer, for an unknown cause. So the zero of these shifts is unsure by about that much, and those from the blank were mostly more negative than the measured ones.", "threshold_shift_of_all_cells_V": {"mean": -0.62, "standard_error": 0.06, "cells": 127, "mean_from_the_stack_with_no_layer": -0.359}, "r2SCAN": {"vacuum_step_hafnia_less_silica_eV": -0.014, "slab_gap_eV": 3.378, "highest_filled_state_shares": {"O": 0.94, "Si": 0.0, "Hf": 0.04, "Dy": 0.0, "La": 0.01}, "lowest_empty_state_shares": {"O": 0.58, "Si": 0.37, "Hf": 0.0, "Dy": 0.0, "La": 0.05}, "threshold_shift_V": -1.077, "largest_force_left_eV_per_angstrom": 0.065, "dopants": {"Dy": {"effective_coordination_number": 5.56, "oxygen_bond_angstrom": 2.268, "share_of_its_oxygens_on_Si": 0.2, "share_of_its_oxygens_on_Hf": 0.6}, "La": {"effective_coordination_number": 4.91, "oxygen_bond_angstrom": 2.383, "share_of_its_oxygens_on_Si": 0.46, "share_of_its_oxygens_on_Hf": 0.54}}, "Si_O_Si_bridges": 42, "oxygens_on_one_Si": 12, "O_O_bonds": 0}, "structure_from_the_learned_potentials": {"cell_angstrom": [10.5, 10.5, 30.0], "elements": "O O O Si O O Si Si O O O O O O Si O O Si Si O O O Si O O Si Si Si Si O O O Si Si O O O O O O O O O Si O Si O O O O O O Si Si Si O Si O Si O Si O O Si O Si Si O O O O O O O Hf Hf O O O Hf O O O Hf O Hf Hf O O O O Hf O Hf O O Hf O Hf O Hf O O Hf O Hf O O O O O O Hf O O O O Hf Hf Hf O O O O O Hf O Hf O O O Hf Hf Hf O O Hf O Hf O O O O O Dy O O Dy O La O O O La O La O La O La La O O O", "tags": "01010100010011000111100111110000001010000111001100110011100000001111001121211112211112222111111121111222212212222111221122211112121121122122112111111111111111111111", "positions_angstrom": [[1.491, 1.993, 9.05], [3.802, 2.416, 10.654], [9.067, 2.102, 5.544], [9.093, 3.897, 13.96], [9.126, 8.83, 7.702], [6.432, 9.811, 12.225], [10.117, 4.784, 8.426], [3.852, 3.66, 6.713], [1.049, 8.034, 7.769], [5.536, 7.959, 10.315], [8.272, 7.332, 5.702], [5.706, 0.946, 8.271], [7.039, 1.923, 10.22], [0.246, 10.204, 9.058], [5.2, 6.271, 7.328], [8.322, 10.027, 5.507], [3.523, 3.583, 8.273], [0.662, 0.89, 10.022], [2.608, 9.789, 11.668], [3.423, 10.356, 12.924], [8.911, 2.439, 13.203], [2.605, 4.09, 5.801], [10.39, 8.672, 8.704], [4.27, 8.06, 14.138], [9.328, 4.95, 12.685], [10.301, 1.817, 12.523], [6.775, 8.92, 10.933], [0.037, 4.676, 11.627], [1.323, 4.971, 6.176], [8.034, 4.657, 5.898], [4.728, 7.453, 6.322], [4.507, 6.543, 8.775], [7.152, 0.854, 9.022], [3.943, 8.838, 6.618], [2.655, 7.172, 10.15], [4.949, 4.838, 6.624], [9.972, 4.698, 10.046], [9.481, 3.463, 7.722], [6.614, 1.457, 5.826], [8.233, 0.871, 7.803], [0.058, 4.29, 5.436], [7.274, 9.857, 9.697], [3.67, 9.39, 10.564], [3.961, 8.036, 9.574], [1.112, 4.947, 7.804], [1.286, 8.006, 6.156], [9.936, 1.366, 10.949], [1.791, 0.519, 11.074], [4.82, 10.1, 6.191], [6.773, 6.34, 7.589], [1.025, 5.949, 11.724], [10.497, 7.772, 10.061], [9.26, 3.594, 6.105], [5.319, 1.043, 6.681], [2.95, 2.602, 9.391], [10.243, 3.704, 15.08], [3.828, 9.622, 14.344], [9.29, 6.03, 7.787], [9.034, 8.709, 6.077], [0.013, 8.662, 5.428], [8.076, 6.075, 6.705], [2.578, 8.879, 5.768], [1.52, 6.485, 5.679], [8.101, 0.973, 6.18], [7.768, 7.678, 11.286], [6.16, 4.436, 13.962], [1.304, 7.353, 10.977], [1.562, 8.562, 12.076], [3.565, 8.89, 8.197], [4.25, 2.17, 6.285], [7.696, 4.367, 14.624], [0.456, 0.766, 13.499], [6.836, 5.509, 23.866], [4.622, 2.644, 20.184], [4.124, 5.746, 23.966], [3.309, 7.329, 19.35], [1.564, 7.11, 15.314], [4.43, 3.612, 17.483], [6.174, 4.942, 12.413], [4.24, 1.843, 24.005], [8.148, 0.394, 24.008], [2.717, 4.638, 14.784], [9.206, 0.949, 19.127], [0.896, 6.593, 17.172], [7.245, 4.024, 20.692], [6.905, 7.436, 23.179], [1.342, 3.702, 22.396], [5.202, 7.459, 24.398], [10.422, 3.626, 23.985], [6.731, 7.849, 17.138], [3.94, 6.758, 17.032], [3.332, 3.723, 19.135], [0.228, 10.161, 16.671], [3.481, 6.44, 15.169], [8.276, 1.372, 21.638], [1.667, 3.681, 20.384], [9.498, 9.216, 23.801], [4.503, 0.331, 17.966], [7.654, 2.249, 19.679], [5.145, 10.469, 14.722], [6.151, 9.514, 18.217], [7.964, 8.194, 24.572], [8.251, 6.319, 22.034], [9.114, 5.246, 23.559], [5.631, 2.093, 22.572], [4.246, 0.686, 20.015], [2.654, 2.253, 22.923], [4.834, 5.533, 22.151], [3.464, 10.269, 21.69], [2.27, 5.159, 23.402], [2.919, 0.135, 24.165], [8.423, 9.15, 22.09], [6.326, 4.015, 22.417], [9.704, 7.768, 19.95], [2.255, 7.154, 20.978], [1.788, 7.959, 18.233], [10.197, 6.906, 24.045], [4.113, 9.073, 23.635], [0.466, 2.029, 19.587], [9.401, 9.646, 20.361], [4.571, 3.793, 24.48], [5.432, 0.154, 24.125], [7.959, 3.433, 23.464], [0.717, 0.012, 20.502], [2.504, 1.482, 19.227], [9.02, 5.38, 20.212], [1.823, 4.76, 17.479], [9.325, 1.938, 23.342], [8.809, 9.906, 14.728], [0.146, 0.488, 23.952], [7.228, 2.623, 17.807], [1.652, 3.482, 15.949], [6.768, 0.253, 22.499], [8.613, 7.492, 18.128], [0.623, 2.191, 17.558], [2.817, 7.486, 23.861], [1.627, 0.357, 22.432], [7.497, 6.111, 19.081], [1.234, 6.964, 22.654], [5.739, 8.907, 22.232], [0.307, 1.995, 21.882], [10.466, 5.271, 21.908], [0.776, 8.932, 22.768], [4.646, 8.766, 19.434], [0.386, 9.174, 14.816], [0.66, 3.246, 12.072], [2.852, 1.924, 15.964], [2.181, 0.323, 17.242], [4.152, 5.506, 19.388], [6.792, 5.875, 10.55], [7.98, 9.25, 18.956], [2.578, 9.696, 15.338], [9.951, 5.839, 18.44], [5.819, 5.436, 17.57], [5.416, 5.447, 14.99], [5.611, 1.49, 12.049], [6.322, 0.514, 20.112], [6.957, 8.902, 14.778], [9.455, 3.424, 19.798], [9.075, 1.14, 16.519], [5.289, 1.88, 16.23], [5.666, 2.883, 13.963], [9.694, 7.546, 16.45], [6.915, 0.042, 16.66]]}, "structure_after_r2SCAN": {"cell_angstrom": [10.5, 10.5, 30.0], "elements": "O O O Si O O Si Si O O O O O O Si O O Si Si O O O Si O O Si Si Si Si O O O Si Si O O O O O O O O O Si O Si O O O O O O Si Si Si O Si O Si O Si O O Si O Si Si O O O O O O O Hf Hf O O O Hf O O O Hf O Hf Hf O O O O Hf O Hf O O Hf O Hf O Hf O O Hf O Hf O O O O O O Hf O O O O Hf Hf Hf O O O O O Hf O Hf O O O Hf Hf Hf O O Hf O Hf O O O O O Dy O O Dy O La O O O La O La O La O La La O O O", "tags": "01010100010011000111100111110000001010000111001100110011100000001111001121211112211112222111111121111222212212222111221122211112121121122122112111111111111111111111", "positions_angstrom": [[1.491, 1.993, 9.05], [3.74, 2.46, 10.677], [9.067, 2.102, 5.544], [8.966, 4.125, 13.801], [9.126, 8.83, 7.702], [6.318, 9.976, 12.152], [10.117, 4.784, 8.426], [3.852, 3.66, 6.713], [1.049, 8.034, 7.769], [5.59, 8.012, 10.257], [8.272, 7.332, 5.702], [5.706, 0.946, 8.271], [7.015, 1.936, 10.199], [0.181, 10.23, 9.0], [5.2, 6.271, 7.328], [8.322, 10.027, 5.507], [3.523, 3.583, 8.273], [0.592, 0.915, 9.966], [2.607, 9.843, 11.612], [3.305, 10.615, 12.817], [8.798, 2.65, 13.065], [2.605, 4.09, 5.801], [10.39, 8.672, 8.704], [4.204, 8.482, 14.115], [9.232, 5.138, 12.505], [10.189, 1.982, 12.421], [6.744, 9.028, 10.934], [0.028, 4.793, 11.586], [1.323, 4.971, 6.176], [8.034, 4.657, 5.898], [4.728, 7.453, 6.322], [4.507, 6.543, 8.775], [7.152, 0.854, 9.022], [3.943, 8.838, 6.618], [2.665, 7.205, 10.123], [4.949, 4.838, 6.624], [9.963, 4.768, 10.02], [9.481, 3.463, 7.722], [6.614, 1.457, 5.826], [8.233, 0.871, 7.803], [0.058, 4.29, 5.436], [7.318, 9.868, 9.667], [3.71, 9.405, 10.566], [3.997, 8.044, 9.574], [1.112, 4.947, 7.804], [1.286, 8.006, 6.156], [9.884, 1.504, 10.845], [1.704, 0.478, 10.982], [4.82, 10.1, 6.191], [6.773, 6.34, 7.589], [1.058, 6.003, 11.707], [10.504, 7.8, 10.069], [9.26, 3.594, 6.105], [5.319, 1.043, 6.681], [2.918, 2.636, 9.4], [10.131, 3.977, 14.894], [3.698, 10.027, 14.297], [9.29, 6.03, 7.787], [9.034, 8.709, 6.077], [0.013, 8.662, 5.428], [8.076, 6.075, 6.705], [2.578, 8.879, 5.768], [1.52, 6.485, 5.679], [8.101, 0.973, 6.18], [7.789, 7.878, 11.396], [6.054, 4.785, 13.833], [1.338, 7.409, 10.976], [1.609, 8.603, 12.065], [3.565, 8.89, 8.197], [4.25, 2.17, 6.285], [7.596, 4.637, 14.462], [0.34, 0.923, 13.37], [6.637, 6.267, 23.638], [4.589, 3.258, 19.855], [3.925, 6.504, 23.738], [3.205, 7.88, 19.16], [1.476, 7.546, 15.156], [4.095, 4.208, 17.206], [6.11, 5.246, 12.282], [4.041, 2.601, 23.777], [7.949, 1.152, 23.78], [2.578, 5.053, 14.588], [8.964, 1.675, 18.917], [0.787, 7.102, 17.014], [7.033, 4.767, 20.459], [6.706, 8.194, 22.952], [1.142, 4.46, 22.169], [5.003, 8.217, 24.171], [10.222, 4.384, 23.757], [6.594, 8.44, 16.943], [3.826, 7.213, 16.877], [3.153, 4.307, 18.942], [0.038, 10.621, 16.595], [3.377, 6.834, 15.039], [8.048, 2.162, 21.421], [1.465, 4.386, 20.151], [9.299, 9.974, 23.573], [4.285, 0.853, 17.798], [7.408, 2.97, 19.468], [5.004, 10.948, 14.548], [6.003, 10.096, 18.054], [7.765, 8.952, 24.344], [8.052, 7.077, 21.807], [8.915, 6.004, 23.332], [5.432, 2.85, 22.344], [4.091, 1.317, 19.796], [2.455, 3.01, 22.696], [4.635, 6.291, 21.923], [3.256, 10.977, 21.476], [2.07, 5.916, 23.175], [2.719, 0.893, 23.937], [8.224, 9.907, 21.863], [6.127, 4.772, 22.19], [9.55, 8.471, 19.748], [2.087, 7.812, 20.754], [1.698, 8.51, 18.012], [9.998, 7.664, 23.818], [3.914, 9.83, 23.407], [0.254, 2.726, 19.382], [9.199, 10.343, 20.125], [4.372, 4.551, 24.252], [5.233, 0.911, 23.898], [7.76, 4.191, 23.236], [0.498, 0.739, 20.264], [2.355, 2.167, 19.081], [8.837, 6.066, 20.028], [1.627, 5.269, 17.309], [9.126, 2.696, 23.114], [8.65, 10.361, 14.654], [-0.053, 1.246, 23.725], [6.917, 3.428, 17.623], [1.536, 3.936, 15.795], [6.569, 1.011, 22.272], [8.514, 8.136, 17.899], [0.463, 2.707, 17.363], [2.618, 8.244, 23.633], [1.428, 1.114, 22.204], [7.358, 6.833, 18.881], [1.034, 7.721, 22.426], [5.539, 9.665, 22.004], [0.104, 2.74, 21.653], [10.267, 6.011, 21.682], [0.576, 9.69, 22.54], [4.522, 9.32, 19.264], [0.23, 9.562, 14.763], [0.605, 3.364, 12.043], [2.648, 2.332, 15.779], [1.982, 0.817, 17.154], [4.035, 6.051, 19.229], [7.058, 6.021, 10.528], [7.9, 9.932, 18.63], [2.461, 10.13, 15.293], [9.81, 6.49, 18.289], [5.729, 5.89, 17.459], [5.343, 5.828, 14.843], [5.525, 1.679, 12.07], [6.177, 1.115, 19.888], [6.804, 9.34, 14.673], [9.233, 4.114, 19.574], [8.911, 1.628, 16.37], [5.055, 2.424, 16.093], [5.518, 3.252, 13.832], [9.582, 8.023, 16.2], [6.703, 0.685, 16.524]]}, "notes_on_the_results": {"known_limit": "Where our DFT code holds a lanthanide's 4f shell in the core, it uses pslibrary's PAW files with an added f projector. That projector was set by agreement with VASP, so a repeat in VASP isn't wholly independent. "}, "run_times": ["melt and quench of 2 cells with the learned potential PET-MAD, 64 runs (164 atoms): 2,838 to 6,521 s each on 4 vCPUs (AMD EPYC, Intel Xeon).", "r²SCAN relaxation in our DFT code, 127 runs (164 atoms): 148 to 838 s each on 16 vCPUs (AMD EPYC, Intel Xeon).", "HSE06 single point in our DFT code, 4 runs (164 atoms): 502 to 893 s each on 16 vCPUs (AMD EPYC, Intel Xeon)."]}